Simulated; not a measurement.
{"formula": "Cd2ZnS3", "space_group": "Imm2", "property": "point defect", "of": {"defect": "Li on Cd's site"}, "method": {"name": "HSE06 supercell at one k-point, with the atoms held where r²SCAN left them after a search in PBEsol, and corrected for its size", "program": "VASP 6.6.1, with our DFT code for the band gap and the permittivities, and pydefect 0.10.1 for the correction", "known_error": "Only two deep acceptors' levels were checked, which were 0.06 and 0.13 eV deeper than measured; it binds localised holes less deeply than our study in r²SCAN, by up to 2 eV in the widest gaps."}, "notes": ["Charges from +1 to −1 were calculated, in a supercell of 48 atoms whose images lie 9.9 Å apart. There, at one mean-value k-point, away from Γ, VASP relaxed ten defect structures with PBEsol, and then, with r²SCAN, the best at each charge that the defect held. A relaxation stops, often at its first step in the second functional, once it is predicted to gain under 4 meV more in the first or 8 meV in the second, and that gain is counted. One that runs out of steps may have up to 50 meV left. The size correction (after Kumagai and Oba) uses a static permittivity of 8.9 to 9.2 by axis.", "This Li has no valence electron left to give once the defect's charge is −1, so at +1 the further holes are on the host's atoms. Only the nearest neighbours are listed, so longer bonds may be left out.", "The remaining notes are on the crystal's structure and ground state.", "The gap in r²SCAN is typically 20 to 30% too narrow, by our tests."], "caution": "Some of these results are doubtful; see the notes after them.", "values": {"host_band_gap_eV": 2.37, "stable_charges": [1, -1], "further_charges_may_be_stable": true, "transition_levels": [{"charges": "+1/-1", "above_valence_band_eV": 0.3, "below_conduction_band_eV": 2.07}]}, "structure": {"cell": {"a": 4.013, "b": 12.119, "c": 5.743}, "sites": [["Cd", "4d", 0, 0.3368, 0], ["Zn", "2a", 0, 0, 0.0013], ["S", "2b", 0, 0.5, 0.7219], ["S", "4d", 0, 0.1578, 0.7689]], "relaxed_in": "r²SCAN", "starting_structure": "a calculated one from the Alexandria database"}, "ground_state": {"method": "r²SCAN", "program": "our DFT code", "energy_above_hull_meV_per_atom": 12, "magnetic_order": "none"}, "notes_on_the_results": {"notes": ["VASP then ran HSE06 on four of the defect's structures and on the perfect cell, with the atoms held. Those are the states that were stable in r²SCAN or might become so, and the hybrid hasn't tested any other charge. The valence-band top is the perfect cell's highest level, moved by r²SCAN's step from its k-point to the true top, and the gap of 2.4 eV is HSE06's by our DFT code.", "As the Fermi level rises through the gap, the defect's charge goes from +1 to −1. (+1/−1) lies 0.30 eV above the valence-band top and 2.07 eV below the conduction-band bottom. It takes more than one electron at once (negative U), and there the charge 0 lies 0.21 eV higher by a hydrogen-like estimate.", "Counting from the valence-band top, the study from r²SCAN's energies, in the same gap, has (+1/0) at 0.06 eV; (0/−1) at 0.26 eV. That study's energy at a charge of 0 isn't plain r²SCAN's, whose self-interaction tends to spread a carrier. The trapped hole's energy is taken from its orbital, as calculated in the same structure without that carrier.", "At a charge of −1, it has 4 S at 2.45 Å, where Cd had 4 S at 2.54 Å. At a charge of +1, it has 4 S at 2.33 to 2.44 Å, where Cd had 4 S at 2.54 Å, and lies 0.4 Å off the site, and 2 S atoms have moved 1.0 Å off their sites, and two S have formed a bond of 2.12 Å.", "A charge of 0 came out stable in r²SCAN, and here its energy is only an estimate, so the level that skips it may be false."]}, "run_times": {"this_property": ["Our DFT code, r²SCAN single point (6 atoms, 64 k-points): 4 s on 4 vCPUs (Intel Xeon 6975P-C).", "Our DFT code, HSE06 single point (6 atoms, 72 k-points): 13 s on 16 vCPUs (AMD EPYC).", "Our DFT code, r²SCAN single point with band energies (6 atoms, 135 k-points, bands at 4 k-points): 7 s on 4 vCPUs (Intel Xeon 6975P-C).", "Our DFT code, r²SCAN DFPT Γ-point phonons, permittivity and Born charges with their ground state (6 atoms, 120 k-points, 540-point k-mesh for the density and further k-points of its own for the field's response): 2.2 min on 4 vCPUs (Intel Xeon 6975P-C).", "pydefect, finite-size charge corrections, 18 runs: 1 to 3 s each on 4 vCPUs (AMD EPYC), summing to 42 s.", "Its runs, timed or not, include those on the perfect crystal, and the semilocal search for the defect's structures."]}}